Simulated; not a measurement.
{"formula": "GaCr3TiSe8", "space_group": "R3m", "property": "lattice thermal conductivity", "of": {"temperature_K": 600}, "method": {"name": "the phonons' Boltzmann equation with three-phonon, four-phonon and isotope scattering but none by spins, and wave-like tunnelling between branches, on forces from r²SCAN", "program": "The DFT code, phono3py 4.13 and FourPhonon 1.3, with our own scripts for the force constants", "known_error": "In our test of r²SCAN near 300 K on 44 crystals that are bonded in three dimensions, it lay typically 13% above single crystals' measured values and 50% above polycrystals', and one in ten was off by a factor of 2. None of those was a metal or a magnet, or held hydrogen."}, "notes": ["The crystal is taken as perfectly ordered, and any mixing of its elements on one kind of site, as in a solid solution, would usually lower the conductivity, and greatly if their masses differ widely.", "The conductivity is a mean over directions, for the perfect lattice as it is at 0 K, whether or not that survives to this temperature.", "The force constants were fitted to the forces in 54 randomly displaced supercells, with Born charges found by perturbation theory with PBEsol+U, on the crystal as relaxed in that, with a U of 2.8 eV on Cr.", "The forces are those of the antiferromagnetic state that was calculated, at 0 K. Heat that the spins carry is left out, and so is their scattering of phonons. That scattering would lower the lattice's part, above all where the spins are disordered. In our test at 300 K, MnF₂, MnO and MnTe, and NiO and Fe₂O₃ with a U, came out at 0.7 to 1.4 times their measured conductivities, but Cr₂O₃ at 3.4 times.", "The strongest bonds set the cubic forces' share, which says little of a loosely held atom.", "The carriers' medians are weighted by the heat that each mode carries, and that of the free path needn't be the product of the other two. These medians follow whichever modes still carry the heat, so more scattering can raise them.", "Branches are counted from the lowest at each wavevector.", "The phonons' mesh has 729 wavevectors, and a listed mode's share of the heat is that of all its equivalent wavevectors together. The modes nearest Γ also stand for the longer waves that the mesh misses, so their shares, and those of the lowest frequencies, depend on the mesh.", "Tunnelling between branches is in the conductivity, and is left out of the shares of the heat and of the medians.", "An element's sites are numbered in the order in which the structure lists them.", "The heat capacity and the diffusivity too are the vibrations' alone.", "Wavevectors q are in the reciprocal axes of the conventional cell.", "The remaining notes are on the crystal's structure and ground state.", "r²SCAN can choose the wrong magnetic order, or give one to a crystal that really has none."], "caution": "The crystal's structure or ground state is in some doubt; see the notes after the results.", "values": {"conductivity_W_per_m_K": 4.0, "conductivity_by_axis_W_per_m_K": {"a": 4.1, "b": 4.1, "c": 3.7}, "isotopically_pure_conductivity_W_per_m_K": 4.0, "conductivity_in_100_nm_grains_W_per_m_K": 2.3, "conductivity_by_axis_within_one_100_nm_grain_W_per_m_K": {"a": 2.4, "b": 2.4, "c": 2.2}, "frequency_below_which_heat_is_carried_in_100_nm_grains_cm-1": {"50%": 51, "90%": 103}, "percent_of_heat_by_the_lowest_three_branches_in_100_nm_grains": 85, "lattice_thermal_diffusivity_mm2_per_s": 2.1, "isochoric_heat_capacity_MJ_per_m3_K": 1.86, "heat_carriers": {"median_free_path_nm": 59, "median_speed_km_per_s": 2.4, "median_lifetime_ps": 20, "percent_of_heat_capacity_that_carries_half_the_heat": 0.67}, "frequency_below_which_heat_is_carried_cm-1": {"50%": 41, "90%": 76}, "percent_of_heat_by_frequency_cm-1": {"0 to 20": 10, "20 to 40": 39, "40 to 60": 30, "60 to 80": 13, "80 to 100": 2, "100 to 120": 3, "over 120": 3}, "percent_of_heat_by_branch": {"1": 25, "2": 37, "3": 29, "4": 1, "5": 1, "6": 1, "7 to 39": 6}, "modes_that_carry_the_most_heat": [{"branch": 3, "at": "q = (1/9, 0, 0)", "equivalent_wavevectors": 6, "frequency_cm-1": 26, "speed_km_per_s": 4.4, "lifetime_ps": 64, "percent_of_heat": 6.6}, {"branch": 2, "at": "q = (1/9, 0, 0)", "equivalent_wavevectors": 6, "frequency_cm-1": 15, "speed_km_per_s": 2.5, "lifetime_ps": 130, "percent_of_heat": 4.3}, {"branch": 1, "at": "q = (1/9, 0, 0)", "equivalent_wavevectors": 6, "frequency_cm-1": 13, "speed_km_per_s": 2.3, "lifetime_ps": 100, "percent_of_heat": 2.9}, {"branch": 3, "at": "q = (0, 0, 1/3)", "equivalent_wavevectors": 2, "frequency_cm-1": 27, "speed_km_per_s": 4.3, "lifetime_ps": 64, "percent_of_heat": 2.6}, {"branch": 2, "at": "q = (1/9, 0, 1/3)", "equivalent_wavevectors": 6, "frequency_cm-1": 22, "speed_km_per_s": 2.6, "lifetime_ps": 74, "percent_of_heat": 2.6}, {"branch": 3, "at": "q = (1/9, 0, 1/3)", "equivalent_wavevectors": 6, "frequency_cm-1": 36, "speed_km_per_s": 4.1, "lifetime_ps": 30, "percent_of_heat": 2.5}, {"branch": 2, "at": "q = (0, 1/9, 1/3)", "equivalent_wavevectors": 6, "frequency_cm-1": 22, "speed_km_per_s": 2.6, "lifetime_ps": 69, "percent_of_heat": 2.4}, {"branch": 1, "at": "q = (0, 1/9, 1/3)", "equivalent_wavevectors": 6, "frequency_cm-1": 22, "speed_km_per_s": 2.5, "lifetime_ps": 71, "percent_of_heat": 2.3}], "heat_capacity_weighted_anharmonic_linewidth_percent_of_frequency": 1.6, "cubic_forces_at_classical_thermal_displacements_percent_of_harmonic": 24, "four_phonon_percent_of_heat_carrying_phonons_scattering": 6, "tunnelling_percent_of_conductivity": 4}, "structure": {"cell": {"a": 7.411, "c": 17.917}, "sites": [["Ga", "3a", 0, 0, 0], ["Cr", "9b", 0.1587, 0.8413, 0.4576], ["Ti", "3a", 0, 0, 0.6002], ["Se", "3a", 0, 0, 0.3786], ["Se", "3a", 0, 0, 0.8647], ["Se", "9b", 0.153, 0.847, 0.7085], ["Se", "9b", 0.1675, 0.8325, 0.2026]], "relaxed_in": "r²SCAN", "starting_structure": "a guess, made by putting other elements into another crystal's structure, and relaxing or resizing it with learned potentials"}, "ground_state": {"method": "r²SCAN", "program": "dft", "energy_above_hull_meV_per_atom": 0, "magnetic_order": "antiferromagnetic", "kind_of_order_is_decided_in_this_method": false}, "notes_on_the_results": {"notes": ["The conductivity would be 7% higher without four-phonon scattering, and 1% lower in the relaxation-time approximation.", "Our own correction for the longest sound waves, which phono3py's mesh samples poorly, gives 13% of the conductivity.", "The grains' walls are taken to scatter every phonon. The conductivity in grains includes 0.14 W/(m K) of tunnelling, which was calculated again with the walls' scattering added to the modes' widths. The values by axis within one grain include tunnelling.", "Tunnelling isn't calculated again for the mean values without four-phonon scattering and with one isotope of each element, but is held at 0.14 W/(m K).", "By the fitted force constants, the lowest optical mode at Γ is 87 cm⁻¹, with 68% of its kinetic energy on Se (48% on Se4), 15% on Ti and 14% on Cr; and the lowest mode of the waves that double the cell, at q = (0, 0, 3/2), is 49 cm⁻¹, moving the atoms mostly perpendicular to c, with 71% of its kinetic energy on Se (27% on Se4 and 20% on Se3) and 24% on Cr. A mode can be low because its atoms are heavy, so these shares needn't show which atom is held most loosely.", "A separate calculation of its harmonic spectrum, by frozen waves, found no imaginary mode at its own wavevectors.", "The remaining notes are on the crystal's structure and ground state.", "The magnetic order is undecided, since the lowest states are too close to rank with confidence.", "The gap depends on the order: in r²SCAN and on the same k-points, another state, with a net moment of 9.0 μB per formula unit, has a gap that is 0.47 eV narrower.", "Without a U, the gap in r²SCAN of a compound with moments on an open d shell can be several times too narrow."]}, "run_times": {"this_property": ["Drawing of randomly displaced supercells: 2 s on 4 vCPUs (AMD EPYC).", "r²SCAN single point, 58 runs (spin-polarised): from 45 s (78 atoms, 6 k-points) to 3.7 min (130 atoms, 2×2×2 k-mesh) on 16 vCPUs (AMD EPYC), summing to 1.9 h.", "PBEsol+U single point (26 atoms, 25 k-points, spin-polarised): 23 s on 4 vCPUs (AMD EPYC).", "PBEsol+U single point, 2 runs (26 atoms, spin-polarised): 20 s (128 k-points) and 25 s (108 k-points) on 16 vCPUs (AMD EPYC).", "PBEsol+U relaxation (26 atoms, 32 k-points, spin-polarised, 7 steps): 37 s on 16 vCPUs (AMD EPYC).", "PBEsol+U single point with band energies, 2 runs (26 atoms, 108 k-points, spin-polarised): 21 s (bands at 3 k-points) and 67 s (bands at 46 k-points) on 16 vCPUs (AMD EPYC).", "PBEsol+U DFPT permittivity and Born charges with their ground state (26 atoms, 108 k-points, further k-points of its own for the field's response, spin-polarised): 6.0 min on 16 vCPUs (AMD EPYC).", "phono3py and FourPhonon, phonon Boltzmann transport with three-phonon scattering and randomly sampled four-phonon processes, after a fit of force constants to given forces (13 atoms, 729 three-phonon q-points): 4.8 min on 16 vCPUs (Intel Xeon).", "Together these used 34 vCPU-hours."]}}